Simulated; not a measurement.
{"formula": "TiPt2Zn", "space_group": "I4/mmm", "property": "plasma frequency and Fermi velocity", "method": {"name": "r²SCAN", "program": "The DFT code and BoltzTraP2 26.3.1", "known_error": "In our tests on 28 metals, its plasma frequencies missed the measured ones by 13% in the median and were mostly too high, most of all in the magnets Fe and FeSn, at 1.7 and 2.6 times the measured."}, "notes": ["BoltzTraP2 interpolated the bands from 5517 irreducible k-points. The sums over the Fermi surface are at 300 K, without spin–orbit coupling. The plasma frequency is Drude's, unscreened. All electrons are taken to have one mean free path λ, which isn't calculated. Correlations that make electrons heavier are left out."], "structure": {"cell": {"a": 3.961, "c": 7.474}, "sites": [["Ti", "2a", 0, 0, 0], ["Pt", "4d", 0, 0.5, 0.25], ["Zn", "2b", 0, 0, 0.5]], "relaxed_in": "r²SCAN", "starting_structure": "a calculated one from the Alexandria database"}, "values": {"plasma_frequency_eV": 2.36, "rms_fermi_velocity_1e5_m_per_s": 4.89, "resistivity_times_mean_free_path_1e-16_ohm_m2": 45.2, "lowest_plasma_frequency_eV": 2.04, "highest_plasma_frequency_eV": 2.91, "resistivity_times_mean_free_path_along_best_axis_1e-16_ohm_m2": 31.2, "resistivity_times_mean_free_path_along_worst_axis_1e-16_ohm_m2": 58.3}, "ground_state": {"method": "r²SCAN", "program": "dft", "energy_above_hull_meV_per_atom": 0, "magnetic_order": "none"}, "notes_on_the_results": {"notes": ["The plasma frequency is 2.04 eV in the ab plane and 2.91 along c, with a root mean square of 2.36. On their own k-mesh, these sums have 0.13 states per eV and atom at the Fermi level.", "The resistivity times λ is 58.3 × 10⁻¹⁶ Ω m² in the ab plane and 31.2 along c, with a harmonic mean of 45.2."]}, "run_times": {"this_property": ["r²SCAN single point with band energies, 7 runs (4 atoms, 800 k-points): from 11 s (bands at 163 k-points) to 19 s (bands at 851 k-points) on 4 vCPUs (AMD EPYC), summing to 91 s.", "r²SCAN single point with band energies, 4 runs (4 atoms, 800 k-points): from 10 s (bands at 1,839 k-points) to 13 s (bands at 2,041 k-points) on 16 vCPUs (AMD EPYC), summing to 45 s.", "BoltzTraP2, band interpolation and Boltzmann transport, 4 runs (4 atoms, 5 bands): from 6 s (301 irreducible k-points) to 37 s (2,041 irreducible k-points) on 4 vCPUs (AMD EPYC), summing to 62 s.", "BoltzTraP2, band interpolation and Boltzmann transport (4 atoms, 5 bands, 5,517 irreducible k-points): 3.0 min on 32 vCPUs (AMD EPYC).", "Together these used 2.0 vCPU-hours."]}}